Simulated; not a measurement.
{"formula": "Tb3OsO7", "space_group": "Cmcm", "property": "Mössbauer parameters", "of": {"nucleus": "189Os"}, "method": {"name": "r²SCAN", "program": "our DFT code", "known_error": "In our tests its isomer shifts missed 5 measured ones by 0.18 mm/s on average, of a range of 5.3."}, "notes": ["The parameters are for atoms at rest. They are calculated with harder PAW data than usual. Velocities are for the γ ray of 36.2 keV. The coupling is eQVzz, for the ground level's tabulated quadrupole moment Q of +860 mb (Stone, IAEA, INDC(NDS)-0833, 2021).", "The hyperfine field rests on the calculated magnetic order, leaves out its orbital and dipolar parts, which can be as large, and isn't given as a value. It has hardly been tested at this nucleus, and may be several times off.", "The isomer shift is against a source of ¹⁸⁹Ir, from the density at the nucleus by a straight line that is fitted to the measured shifts of 5 sites. So few sites, none of them in an alloy, make the known error itself unsure, and three of them are complex ions, which we calculated in salts of our own choice. We haven't compared this nucleus's calculated couplings with measured ones. Any hyperfine field from the 4f moments of Tb is left out.", "Spin–orbit coupling is left out, which can move the gradients at and beside Os. In our tests it moved some heavy elements' by next to nothing, and Bi's in Bi₂Se₃ by over half.", "The gradients are those of the magnetic state, whose order, uneven filling of the orbitals or slight distortion can give a site a gradient or an asymmetry that the structure's symmetry forbids.", "The gradient at Os depends on how its open d shell is filled, which spin–orbit coupling, left out here, can change. In our tests on four salts of Fe with nearly degenerate d orbitals, the splittings were mostly 1.6 to 3 times too large.", "Where the asymmetry is near 1, the signs and Vzz's axis say little.", "The remaining notes are on the crystal's structure and ground state.", "Tb is calculated as trivalent, with its 4f electrons held in the core, so their moment and levels are left out. Its PAW file is pslibrary's, regenerated with an added f projector that was set by agreement with VASP.", "Tb's filled 4f level can really lie above the anions' bands, and narrow the gap greatly.", "With spin–orbit coupling a gap in r²SCAN is usually too narrow, so it needn't be nearer the real one than the gap without.", "The ground state's values with spin–orbit coupling are our DFT code's without it, plus the changes that VASP finds in r²SCAN, since our DFT code can't add it with our PAW files that hold 4f electrons in the core.", "The magnetic orders were compared without spin–orbit coupling, which is strong on Os, and can change which is lowest.", "r²SCAN can choose the wrong magnetic order, or give one to a crystal that really has none."], "caution": "The crystal's structure or ground state is in some doubt; see the notes after the results.", "structure": {"cell": {"a": 10.518, "b": 7.318, "c": 7.378}, "sites": [["Tb", "4a", 0, 0, 0], ["Tb", "8g", 0.2268, 0.2943, 0.25], ["Os", "4b", 0, 0.5, 0], ["O", "4c", 0, 0.4207, 0.25], ["O", "8g", 0.1329, 0.023, 0.25], ["O", "16h", 0.1274, 0.308, 0.5358]], "relaxed_in": "r²SCAN", "starting_structure": "a calculated one from the Materials Project"}, "values": {"sites": {"Os": {"isomer_shift_mm_per_s": -0.19, "contact_hyperfine_field_T": null}}}, "ground_state": {"method": "r²SCAN", "program": "our DFT code", "energy_above_hull_meV_per_atom": 0, "magnetic_order_without_4f_moments": "antiferromagnetic"}, "notes_on_the_results": {"notes": ["At Os the asymmetry is so near 1 that the quadrupole coupling and Vzz have no sign.", "At Os the calculation gives a contact hyperfine field of size 112.8 T.", "By Löwdin's projections, Os's d orbitals hold 5.70 electrons, and dxy + dx²−y² − (dxz + dyz)/2 − dz² is +0.03, with z along the axis of Vzz. These counts move charge from anions to cations, so they compare only between sites with like neighbours, and to about 0.03 electron. A positive imbalance makes Vzz more positive, but uneven p orbitals, which aren't counted, often outweigh it.", "The remaining notes are on the crystal's structure and ground state.", "The ground state's band edges weren't searched for again with spin–orbit coupling, so its gap with that may be too wide.", "Without a U, the gap in r²SCAN of a compound with moments on an open d shell can be several times too narrow."]}, "run_times": {"this_property": ["Our DFT code, r²SCAN single point with electric field gradients (44 atoms, 75 k-points, spin-polarised, 800 eV cutoff): 72 s on 16 vCPUs (AMD EPYC).", "Our DFT code, r²SCAN single point (44 atoms, 75 k-points, spin-polarised): 54 s on 16 vCPUs (AMD EPYC).", "Together these used 34 vCPU-minutes."]}}